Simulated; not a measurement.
{"formula": "CdSe", "space_group": "P6_3mc", "property": "spin–orbit splittings at the band edges", "method": {"name": "r²SCAN with spin–orbit coupling", "program": "dft", "known_error": "In our tests on 11 semiconductors with no atom heavier than tellurium, r²SCAN's split-off energies were typically 5% under the measured ones (in Carrier and Wei, arXiv:cond-mat/0403409), while its gaps are usually too narrow, and its spin splittings have had only one test against measurement (Sakano et al., arXiv:1205.3005)."}, "notes": ["The bands, and so the gap, were made self-consistent with spin–orbit coupling, with no atom moved."], "caution": "The crystal's structure or ground state is in some doubt; see the notes after the results.", "structure": {"cell": {"a": 4.317, "c": 7.041}, "sites": [["Cd", "2b", "1/3", "2/3", 0], ["Se", "2b", "1/3", "2/3", 0.3759]], "relaxed_in": "r²SCAN+rVV10", "starting_structure": "a measured one from the Crystallography Open Database"}, "values": {"r²SCAN_gap_without_the_coupling_eV": 1.14, "r²SCAN_gap_with_the_coupling_eV": 1.03, "valence_top_at": "Γ", "conduction_bottom_at": "Γ", "valence_split_off_energy_eV": 0.35, "valence_spin_splitting_meV": 0, "valence_spin_splitting_coefficient_α_eV_Å": "under 0.05", "conduction_spin_splitting_meV": 0, "conduction_spin_splitting_coefficient_α_eV_Å": 0.06}, "measured": ["The measured band gap is 1.74 eV, at room temperature, by excitonic photoluminescence, on a crystal grown by the Bridgman method, taken here to be of the form with space group P6_3mc (Strzałkowski et al., Materials, 2023).", "A measured gap includes the effects of vibrations and of spin–orbit coupling, which usually narrow it, and an optical one is lower again by the exciton's binding. Where the gap is indirect, a value that isn't said to be direct or indirect may be the lowest direct gap.", "Measured: band gap 1.7 eV (hexagonal).", "Measured: band gap 1.7 eV (300 K).", "Measured: band gap 1.75 eV (wurtzite, 300 K)."], "ground_state": {"method": "r²SCAN+rVV10", "program": "dft", "energy_above_hull_meV_per_atom": 0, "magnetic_order": "none"}, "notes_on_the_results": {"notes": ["Without the coupling, the valence edge at Γ has three levels within 46 meV. With it, the second pair of levels there lies 27 meV lower than the first, and the third 370 meV lower. That fits one threefold level which the crystal field has split, with a split-off energy of 354 meV, though the levels' orbitals weren't examined.", "Without the coupling, the conduction edge isn't a threefold level that lies clear of the other bands, so it gets no split-off energy.", "Spins at the valence edge: the band's two branches lie within 1 meV of each other. Near Γ they have no splitting that is linear in k, or one with a coefficient under 0.05 eV Å.", "Spins at the conduction edge: the band's two branches lie within 1 meV of each other. Near Γ they part by 2αk, with a linear coefficient α of 0.06 eV Å across [0 0 1] and next to nothing along it. The spins circle round the point at right angles to k, in Rashba's pattern. Their component along any one axis makes up at most 50% of their squared length, with each direction of k weighted by its splitting squared.", "The remaining notes are on the crystal's structure and ground state.", "At its size, the gap in r²SCAN+rVV10 is typically 20 to 40% too narrow, by our tests, and can be under half the real one."]}, "run_times": {"this_property": ["r²SCAN single point, 2 runs (4 atoms): 3 s (108 k-points) and 7 s (486 k-points) on 4 vCPUs (Intel Xeon).", "r²SCAN single point with band energies, 2 runs (4 atoms, 108 k-points): 3 s (bands at 3 k-points) and 8 s (bands at 64 k-points) on 4 vCPUs (Intel Xeon).", "r²SCAN+SOC single point with band energies (4 atoms, 108 k-points, with a search for the band edges): 92 s on 16 vCPUs (Intel Xeon).", "Together these used 26 vCPU-minutes."]}}